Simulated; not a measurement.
{"material": "monolayer PtSe₂ on ZrSiSe", "family": "contacts to monolayer semiconductors", "design": {"channel": "PtSe2", "contact": "ZrSiSe", "face": null}, "system": "monolayer PtSe₂ on ZrSiSe", "channel": "PtSe₂", "contact": "ZrSiSe", "contact_structure": "ZrSiS type", "contact_face": "(001)", "method": "One unstrained sheet on a slab of the contact, relaxed in r²SCAN+rVV10 by our DFT code, with 0.1 eV of Gaussian smearing, from a structure that the learned potential PET-MAD had chosen and relaxed. The free sheet's HSE06 band edges, with spin–orbit shifts from r²SCAN in VASP, are placed by the electrostatic potential at the sheet's innermost atoms. The values are the cells' weighted mean.", "check_against_measurements": {"summary": "Against published spectra of 18 monolayers on clean conductors (such as those of Bruix et al.), hole barriers were 0.20 eV off (root mean square, and 0.64 at worst), and the change from one channel to another 0.13 eV off, while three monolayer transistors' electron barriers (Xing et al. and Liu et al.) were 0.16 to 0.63 eV under the calculated ones. The change from one contact to another is much less sure: in those spectra it was 0.23 eV off, no better than predicting no change (0.20), and in devices, mostly of thicker flakes that were calculated as one sheet, it was 0.34 eV off against 0.42, a gain that rests on one laboratory's series, with only 5 of 14 large calculated changes measured at half their size or more. One more measured contact gave no result, as its relaxation didn't settle. A later comparison, with one spectrum each of MoSSe, WSSe, PtTe₂, phosphorene, arsenene and PbI₂ (such as that of Sakano et al.), was worse: their hole barriers were 0.38 eV off (0.73 for phosphorene), and a change of channel 0.41 eV, against 0.73 for predicting none. Beyond those, only the dichalcogenides of Mo and W, PtSe₂, InSe and GaSe were compared. The other properties, the metallic compounds and most of the other contacts weren't.", "properties": {"electron barrier": {"bar": "missed, with an error of 0.23 eV in a change of contact in spectra, against 0.20 for predicting no change, though it met the bar in devices and, over all the spectra, for a change of channel", "least_change_taken_as_resolved": "0.45 eV"}, "hole barrier": {"bar": "missed, with an error of 0.23 eV in a change of contact in spectra, against 0.20 for predicting no change, though it met the bar in devices and, over all the spectra, for a change of channel", "least_change_taken_as_resolved": "0.45 eV"}}, "failed": {"a barrier's change between two contacts, against spectra": "an error in a change of 0.23 eV, against a bar of 0.40 and 0.20 for predicting no change, though it beat that against devices"}}, "limits": "This is an ideal, clean and static contact to an undoped sheet, unlike a metal that is evaporated straight onto one. The free sheet's edges are moved rigidly, which leaves out the contact's screening of the gap and the mixing of their states. Barriers read from transistors can be far lower. Only pure Fe, Co and Ni have spin, and no charge density wave is looked for, though a contact's free top layer can relax into one. The sheet can shift one thin slab's work function by up to about 0.3 eV.", "definitions": "The electron barrier is the sheet's conduction edge less the Fermi level, and the hole barrier the Fermi level less its valence edge. The spacing is between the two facing planes of atoms. The work of separation parts the two without letting either relax.", "free_sheet": {"structure": "1T", "lattice_A": [3.684, 3.684], "ionisation_energy_eV": 5.874, "electron_affinity_eV": 4.133}, "values": {"electron_barrier_eV": 0.921, "hole_barrier_eV": 0.821, "work_function_of_slab_underside_eV": 4.903, "vacuum_level_change_on_adding_sheet_eV": 0.155, "rigid_work_of_separation_J_per_m2": 0.283, "spacing_between_outer_planes_A": 3.346}, "cells": [{"contact_thickness": "2 layers", "contact_strains": [0.0197, 0.0092], "area_A2": 94.05, "weight": 0.369, "values": {"electron_barrier_eV": 0.937, "hole_barrier_eV": 0.804, "work_function_of_slab_underside_eV": 4.922, "vacuum_level_change_on_adding_sheet_eV": 0.157, "rigid_work_of_separation_J_per_m2": 0.292, "spacing_between_outer_planes_A": 3.303}, "largest_force_eV_per_A": 0.007, "structure_from_learned_potential": {"cell_A": [[3.684, 0.0, 0.0], [0.0, 25.527, 0.0], [0.0, 0.0, 35.095]], "symbols": ["Pt", "Se", "Se", "Pt", "Se", "Se", "Pt", "Se", "Se", "Pt", "Se", "Se", "Pt", "Se", "Se", "Pt", "Se", "Se", "Pt", "Se", "Se", "Pt", "Se", "Se", "Se", "Se", "Se", "Se", "Se", "Se", "Se", "Zr", "Zr", "Zr", "Zr", "Zr", "Zr", "Zr", "Si", "Si", "Si", "Si", "Si", "Si", "Si", "Si", "Si", "Si", "Si", "Si", "Si", "Si", "Zr", "Zr", "Zr", "Zr", "Zr", "Zr", "Zr", "Se", "Se", "Se", "Se", "Se", "Se", "Se", "Se", "Se", "Se", "Se", "Se", "Se", "Se", "Zr", "Zr", "Zr", "Zr", "Zr", "Zr", "Zr", "Si", "Si", "Si", "Si", "Si", "Si", "Si", "Si", "Si", "Si", "Si", "Si", "Si", "Si", "Zr", "Zr", "Zr", "Zr", "Zr", "Zr", "Zr", "Se", "Se", "Se", "Se", "Se", "Se", "Se"], "positions_A": [[2.668, 16.63, 26.72], [2.655, 18.844, 27.908], [4.516, 17.603, 25.332], [4.5, 19.812, 26.497], [4.516, 22.026, 27.67], [6.331, 20.78, 25.098], [2.673, 23.001, 26.272], [2.66, 25.177, 27.506], [4.528, 24.021, 24.906], [4.504, 26.208, 26.154], [4.508, 28.311, 27.512], [6.33, 27.306, 24.845], [2.666, 29.416, 26.222], [2.663, 31.456, 27.686], [4.518, 30.574, 24.972], [4.506, 32.61, 26.436], [4.51, 34.638, 27.928], [6.341, 33.768, 25.196], [2.668, 35.789, 26.669], [2.661, 37.87, 28.096], [4.514, 36.902, 25.398], [4.505, 38.972, 26.786], [4.511, 41.13, 28.091], [6.342, 40.01, 25.453], [0.009, 21.89, 21.875], [-0.011, 18.242, 21.887], [0.01, 14.586, 21.895], [-0.011, 10.931, 21.888], [0.007, 7.28, 21.878], [-0.003, 3.64, 21.857], [-0.006, 0.002, 21.851], [1.843, 20.061, 20.794], [1.843, 16.411, 20.796], [1.843, 12.762, 20.795], [1.842, 9.113, 20.793], [1.845, 5.468, 20.786], [1.839, 1.823, 20.785], [1.845, 23.705, 20.785], [-0.001, 20.056, 18.652], [-0.002, 16.409, 18.654], [-0.002, 12.763, 18.654], [-0.002, 9.116, 18.652], [-0.001, 5.469, 18.647], [-0.003, 1.823, 18.645], [-0.001, 23.703, 18.646], [1.841, 21.88, 18.647], [1.839, 18.233, 18.651], [1.84, 14.586, 18.652], [1.839, 10.939, 18.651], [1.84, 7.292, 18.647], [1.84, 3.646, 18.644], [1.839, -0.0, 18.644], [0.0, 21.88, 16.498], [0.0, 18.233, 16.498], [0.0, 14.587, 16.498], [0.0, 10.94, 16.498], [0.0, 7.293, 16.498], [0.0, 3.647, 16.498], [0.0, 0.0, 16.498], [1.842, 20.057, 15.498], [1.842, 16.41, 15.498], [1.842, 12.763, 15.498], [1.842, 9.117, 15.498], [1.842, 5.47, 15.498], [1.842, 1.823, 15.498], [1.842, 23.703, 15.498], [0.0, 21.88, 13.407], [0.0, 18.233, 13.407], [0.0, 14.587, 13.407], [0.0, 10.94, 13.407], [0.0, 7.293, 13.407], [0.0, 3.647, 13.407], [0.0, 0.0, 13.407], [1.842, 20.057, 12.407], [1.842, 16.41, 12.407], [1.842, 12.763, 12.407], [1.842, 9.117, 12.407], [1.842, 5.47, 12.407], [1.842, 1.823, 12.407], [1.842, 23.703, 12.407], [0.0, 20.057, 10.252], [0.0, 16.41, 10.252], [0.0, 12.763, 10.252], [0.0, 9.117, 10.252], [0.0, 5.47, 10.252], [0.0, 1.823, 10.252], [0.0, 23.703, 10.252], [1.842, 21.88, 10.252], [1.842, 18.233, 10.252], [1.842, 14.587, 10.252], [1.842, 10.94, 10.252], [1.842, 7.293, 10.252], [1.842, 3.647, 10.252], [1.842, 0.0, 10.252], [0.0, 21.88, 8.108], [0.0, 18.233, 8.108], [0.0, 14.587, 8.108], [0.0, 10.94, 8.108], [0.0, 7.293, 8.108], [0.0, 3.647, 8.108], [0.0, 0.0, 8.108], [1.842, 20.057, 7.0], [1.842, 16.41, 7.0], [1.842, 12.763, 7.0], [1.842, 9.117, 7.0], [1.842, 5.47, 7.0], [1.842, 1.823, 7.0], [1.842, 23.703, 7.0]]}, "structure_after_dft": {"cell_A": [[3.684, 0.0, 0.0], [0.0, 25.527, 0.0], [0.0, 0.0, 35.095]], "symbols": ["Pt", "Se", "Se", "Pt", "Se", "Se", "Pt", "Se", "Se", "Pt", "Se", "Se", "Pt", "Se", "Se", "Pt", "Se", "Se", "Pt", "Se", "Se", "Pt", "Se", "Se", "Se", "Se", "Se", "Se", "Se", "Se", "Se", "Zr", "Zr", "Zr", "Zr", "Zr", "Zr", "Zr", "Si", "Si", "Si", "Si", "Si", "Si", "Si", "Si", "Si", "Si", "Si", "Si", "Si", "Si", "Zr", "Zr", "Zr", "Zr", "Zr", "Zr", "Zr", "Se", "Se", "Se", "Se", "Se", "Se", "Se", "Se", "Se", "Se", "Se", "Se", "Se", "Se", "Zr", "Zr", "Zr", "Zr", "Zr", "Zr", "Zr", "Si", "Si", "Si", "Si", "Si", "Si", "Si", "Si", "Si", "Si", "Si", "Si", "Si", "Si", "Zr", "Zr", "Zr", "Zr", "Zr", "Zr", "Zr", "Se", "Se", "Se", "Se", "Se", "Se", "Se"], "positions_A": [[2.669, 16.626, 26.693], [2.656, 18.829, 27.893], [4.517, 17.605, 25.313], [4.502, 19.807, 26.494], [4.516, 22.015, 27.67], [6.336, 20.778, 25.099], [2.671, 22.998, 26.281], [2.657, 25.171, 27.511], [4.523, 24.018, 24.914], [4.501, 26.206, 26.167], [4.509, 28.313, 27.514], [6.332, 27.303, 24.854], [2.666, 29.418, 26.231], [2.662, 31.464, 27.682], [4.517, 30.573, 24.976], [4.506, 32.613, 26.436], [4.511, 34.652, 27.911], [6.342, 33.766, 25.19], [2.667, 35.793, 26.651], [2.661, 37.878, 28.064], [4.515, 36.901, 25.374], [4.505, 38.973, 26.756], [4.513, 41.126, 28.058], [6.342, 40.009, 25.422], [0.009, 21.891, 21.839], [-0.013, 18.244, 21.845], [0.012, 14.588, 21.853], [-0.014, 10.932, 21.846], [0.011, 7.282, 21.842], [-0.004, 3.64, 21.827], [-0.005, 0.004, 21.824], [1.839, 20.061, 20.752], [1.843, 16.412, 20.754], [1.842, 12.763, 20.755], [1.841, 9.112, 20.752], [1.846, 5.467, 20.748], [1.837, 1.822, 20.746], [1.846, 23.704, 20.747], [-0.001, 20.058, 18.624], [0.0, 16.411, 18.626], [-0.0, 12.763, 18.627], [-0.0, 9.116, 18.624], [0.001, 5.469, 18.622], [-0.001, 1.823, 18.62], [0.001, 23.703, 18.621], [1.843, 21.881, 18.617], [1.841, 18.235, 18.62], [1.843, 14.587, 18.621], [1.841, 10.938, 18.62], [1.843, 7.292, 18.618], [1.842, 3.646, 18.615], [1.842, 0.0, 18.614], [0.0, 21.88, 16.469], [0.0, 18.233, 16.469], [0.0, 14.587, 16.469], [0.0, 10.94, 16.469], [0.0, 7.293, 16.469], [0.0, 3.647, 16.469], [0.0, 0.0, 16.469], [1.842, 20.057, 15.48], [1.842, 16.41, 15.48], [1.842, 12.763, 15.48], [1.842, 9.117, 15.48], [1.842, 5.47, 15.48], [1.842, 1.823, 15.48], [1.842, 23.703, 15.48], [0.0, 21.88, 13.425], [0.0, 18.233, 13.425], [0.0, 14.587, 13.425], [0.0, 10.94, 13.425], [0.0, 7.293, 13.425], [0.0, 3.647, 13.425], [0.0, 0.0, 13.425], [1.842, 20.057, 12.436], [1.842, 16.41, 12.436], [1.842, 12.763, 12.436], [1.842, 9.117, 12.436], [1.842, 5.47, 12.436], [1.842, 1.823, 12.436], [1.842, 23.703, 12.436], [0.0, 20.057, 10.284], [0.0, 16.41, 10.284], [0.0, 12.763, 10.284], [0.0, 9.117, 10.284], [0.0, 5.47, 10.284], [0.0, 1.823, 10.284], [0.0, 23.703, 10.284], [1.842, 21.88, 10.284], [1.842, 18.233, 10.284], [1.842, 14.587, 10.284], [1.842, 10.94, 10.284], [1.842, 7.293, 10.284], [1.842, 3.647, 10.284], [1.842, 0.0, 10.284], [0.0, 21.88, 8.154], [0.0, 18.233, 8.154], [0.0, 14.587, 8.154], [0.0, 10.94, 8.154], [0.0, 7.293, 8.154], [0.0, 3.647, 8.154], [0.0, 0.0, 8.154], [1.842, 20.057, 7.056], [1.842, 16.41, 7.056], [1.842, 12.763, 7.056], [1.842, 9.117, 7.056], [1.842, 5.47, 7.056], [1.842, 1.823, 7.056], [1.842, 23.703, 7.056]]}}, {"contact_thickness": "2 layers", "contact_strains": [0.0197, -0.0366], "area_A2": 141.08, "weight": 0.631, "values": {"electron_barrier_eV": 0.911, "hole_barrier_eV": 0.831, "work_function_of_slab_underside_eV": 4.892, "vacuum_level_change_on_adding_sheet_eV": 0.154, "rigid_work_of_separation_J_per_m2": 0.279, "spacing_between_outer_planes_A": 3.371}, "largest_force_eV_per_A": 0.024, "structure_from_learned_potential": {"cell_A": [[-11.053, 0.0, 0.0], [3.684, -12.763, 0.0], [0.0, 0.0, 35.359]], "symbols": ["Pt", "Se", "Se", "Pt", "Se", "Se", "Pt", "Se", "Se", "Pt", "Se", "Se", "Pt", "Se", "Se", "Pt", "Se", "Se", "Pt", "Se", "Se", "Pt", "Se", "Se", "Pt", "Se", "Se", "Pt", "Se", "Se", "Pt", "Se", "Se", "Pt", "Se", "Se", "Se", "Se", "Se", "Se", "Se", "Se", "Se", "Se", "Se", "Se", "Se", "Zr", "Zr", "Zr", "Zr", "Zr", "Zr", "Zr", "Zr", "Zr", "Zr", "Zr", "Si", "Si", "Si", "Si", "Si", "Si", "Si", "Si", "Si", "Si", "Si", "Si", "Si", "Si", "Si", "Si", "Si", "Si", "Si", "Si", "Si", "Si", "Zr", "Zr", "Zr", "Zr", "Zr", "Zr", "Zr", "Zr", "Zr", "Zr", "Zr", "Se", "Se", "Se", "Se", "Se", "Se", "Se", "Se", "Se", "Se", "Se", "Se", "Se", "Se", "Se", "Se", "Se", "Se", "Se", "Se", "Se", "Se", "Zr", "Zr", "Zr", "Zr", "Zr", "Zr", "Zr", "Zr", "Zr", "Zr", "Zr", "Si", "Si", "Si", "Si", "Si", "Si", "Si", "Si", "Si", "Si", "Si", "Si", "Si", "Si", "Si", "Si", "Si", "Si", "Si", "Si", "Si", "Si", "Zr", "Zr", "Zr", "Zr", "Zr", "Zr", "Zr", "Zr", "Zr", "Zr", "Zr", "Se", "Se", "Se", "Se", "Se", "Se", "Se", "Se", "Se", "Se", "Se"], "positions_A": [[-12.943, -11.834, 26.987], [-12.933, -9.725, 28.359], [-11.11, -10.736, 25.684], [-14.775, -8.652, 27.033], [-14.764, -6.499, 28.332], [-12.925, -7.611, 25.716], [-16.601, -5.453, 26.976], [-16.608, -3.307, 28.272], [-14.761, -4.411, 25.616], [-9.257, -11.84, 26.956], [-9.234, -9.739, 28.343], [-7.419, -10.754, 25.658], [-11.083, -8.644, 27.044], [-11.083, -6.488, 28.343], [-9.239, -7.582, 25.716], [-12.924, -5.456, 26.976], [-12.942, -3.31, 28.266], [-11.069, -4.424, 25.642], [-14.776, -2.261, 26.916], [-14.777, -0.159, 28.281], [-12.942, -1.189, 25.587], [-5.582, -11.843, 26.98], [-5.569, -9.734, 28.35], [-3.744, -10.763, 25.695], [-7.397, -8.651, 27.018], [-7.381, -6.504, 28.334], [-5.553, -7.596, 25.688], [-9.232, -5.447, 26.998], [-9.255, -3.295, 28.283], [-7.387, -4.401, 25.648], [-11.098, -2.265, 26.924], [-11.116, -0.161, 28.282], [-9.257, -1.194, 25.62], [-7.407, -2.256, 26.942], [-7.421, -0.149, 28.3], [-5.574, -1.173, 25.616], [1.333, -8.132, 22.307], [0.343, -11.614, 22.313], [0.01, 0.001, 22.356], [-1.008, -3.474, 22.332], [-2.012, -6.951, 22.305], [-3.001, -10.436, 22.312], [-4.354, -2.325, 22.337], [-5.366, -5.8, 22.346], [-6.36, -9.281, 22.346], [-7.695, -1.16, 22.336], [-8.72, -4.645, 22.332], [-0.834, -9.283, 21.174], [-5.522, -0.002, 21.185], [-2.171, -1.162, 21.195], [-3.185, -4.638, 21.191], [-4.188, -8.119, 21.185], [-5.187, -11.602, 21.189], [-6.532, -3.483, 21.191], [-7.536, -6.962, 21.187], [2.52, -10.445, 21.188], [-9.878, -2.319, 21.192], [0.167, -5.799, 21.181], [0.84, -9.865, 19.024], [-3.85, -0.583, 19.028], [-0.501, -1.74, 19.03], [-1.509, -5.219, 19.026], [-2.513, -8.701, 19.024], [-3.516, -12.184, 19.027], [-4.858, -4.061, 19.029], [-5.862, -7.542, 19.028], [-6.864, -11.024, 19.028], [-8.206, -2.9, 19.029], [1.842, -6.381, 19.026], [-0.335, -7.541, 19.033], [-1.338, -11.024, 19.034], [2.012, -12.184, 19.039], [-2.68, -2.9, 19.039], [-3.686, -6.38, 19.037], [-4.689, -9.862, 19.038], [-6.028, -1.742, 19.038], [-7.034, -5.222, 19.039], [-8.037, -8.703, 19.038], [-9.377, -0.579, 19.04], [0.67, -4.059, 19.037], [1.34, -8.122, 16.87], [0.335, -11.603, 16.87], [0.0, 0.0, 16.87], [-1.005, -3.481, 16.87], [-2.01, -6.962, 16.87], [-3.014, -10.443, 16.87], [-4.354, -2.321, 16.87], [-5.359, -5.802, 16.87], [-6.364, -9.282, 16.87], [-7.704, -1.16, 16.87], [-8.709, -4.641, 16.87], [-0.837, -9.282, 15.804], [-5.527, 0.0, 15.804], [-2.177, -1.16, 15.804], [-3.182, -4.641, 15.804], [-4.187, -8.122, 15.804], [-5.192, -11.603, 15.804], [-6.532, -3.481, 15.804], [-7.536, -6.962, 15.804], [2.512, -10.443, 15.804], [-9.881, -2.321, 15.804], [0.168, -5.802, 15.804], [1.34, -8.122, 13.551], [0.335, -11.603, 13.551], [0.0, 0.0, 13.551], [-1.005, -3.481, 13.551], [-2.01, -6.962, 13.551], [-3.014, -10.443, 13.551], [-4.354, -2.321, 13.551], [-5.359, -5.802, 13.551], [-6.364, -9.282, 13.551], [-7.704, -1.16, 13.551], [-8.709, -4.641, 13.551], [-0.837, -9.282, 12.481], [-5.527, 0.0, 12.481], [-2.177, -1.16, 12.481], [-3.182, -4.641, 12.481], [-4.187, -8.122, 12.481], [-5.192, -11.603, 12.481], [-6.532, -3.481, 12.481], [-7.536, -6.962, 12.481], [2.512, -10.443, 12.481], [-9.881, -2.321, 12.481], [0.168, -5.802, 12.481], [0.837, -9.862, 10.316], [-3.852, -0.58, 10.316], [-0.502, -1.74, 10.316], [-1.507, -5.221, 10.316], [-2.512, -8.702, 10.316], [-3.517, -12.183, 10.316], [-4.857, -4.061, 10.316], [-5.862, -7.542, 10.316], [-6.866, -11.023, 10.316], [-8.206, -2.901, 10.316], [1.842, -6.382, 10.316], [-0.335, -7.542, 10.316], [-1.34, -11.023, 10.316], [2.01, -12.183, 10.316], [-2.68, -2.901, 10.316], [-3.684, -6.382, 10.316], [-4.689, -9.862, 10.316], [-6.029, -1.74, 10.316], [-7.034, -5.221, 10.316], [-8.039, -8.702, 10.316], [-9.379, -0.58, 10.316], [0.67, -4.061, 10.316], [1.34, -8.122, 8.161], [0.335, -11.603, 8.161], [0.0, 0.0, 8.161], [-1.005, -3.481, 8.161], [-2.01, -6.962, 8.161], [-3.014, -10.443, 8.161], [-4.354, -2.321, 8.161], [-5.359, -5.802, 8.161], [-6.364, -9.282, 8.161], [-7.704, -1.16, 8.161], [-8.709, -4.641, 8.161], [-0.837, -9.282, 7.0], [-5.527, 0.0, 7.0], [-2.177, -1.16, 7.0], [-3.182, -4.641, 7.0], [-4.187, -8.122, 7.0], [-5.192, -11.603, 7.0], [-6.532, -3.481, 7.0], [-7.536, -6.962, 7.0], [2.512, -10.443, 7.0], [-9.881, -2.321, 7.0], [0.168, -5.802, 7.0]]}, "structure_after_dft": {"cell_A": [[-11.053, 0.0, 0.0], [3.684, -12.763, 0.0], [0.0, 0.0, 35.359]], "symbols": ["Pt", "Se", "Se", "Pt", "Se", "Se", "Pt", "Se", "Se", "Pt", "Se", "Se", "Pt", "Se", "Se", "Pt", "Se", "Se", "Pt", "Se", "Se", "Pt", "Se", "Se", "Pt", "Se", "Se", "Pt", "Se", "Se", "Pt", "Se", "Se", "Pt", "Se", "Se", "Se", "Se", "Se", "Se", "Se", "Se", "Se", "Se", "Se", "Se", "Se", "Zr", "Zr", "Zr", "Zr", "Zr", "Zr", "Zr", "Zr", "Zr", "Zr", "Zr", "Si", "Si", "Si", "Si", "Si", "Si", "Si", "Si", "Si", "Si", "Si", "Si", "Si", "Si", "Si", "Si", "Si", "Si", "Si", "Si", "Si", "Si", "Zr", "Zr", "Zr", "Zr", "Zr", "Zr", "Zr", "Zr", "Zr", "Zr", "Zr", "Se", "Se", "Se", "Se", "Se", "Se", "Se", "Se", "Se", "Se", "Se", "Se", "Se", "Se", "Se", "Se", "Se", "Se", "Se", "Se", "Se", "Se", "Zr", "Zr", "Zr", "Zr", "Zr", "Zr", "Zr", "Zr", "Zr", "Zr", "Zr", "Si", "Si", "Si", "Si", "Si", "Si", "Si", "Si", "Si", "Si", "Si", "Si", "Si", "Si", "Si", "Si", "Si", "Si", "Si", "Si", "Si", "Si", "Zr", "Zr", "Zr", "Zr", "Zr", "Zr", "Zr", "Zr", "Zr", "Zr", "Zr", "Se", "Se", "Se", "Se", "Se", "Se", "Se", "Se", "Se", "Se", "Se"], "positions_A": [[-12.941, -11.834, 27.002], [-12.936, -9.718, 28.356], [-11.105, -10.74, 25.693], [-14.776, -8.652, 27.026], [-14.768, -6.512, 28.333], [-12.922, -7.606, 25.712], [-16.608, -5.456, 26.994], [-16.612, -3.316, 28.297], [-14.768, -4.409, 25.643], [-9.257, -11.838, 26.978], [-9.235, -9.731, 28.344], [-7.418, -10.76, 25.667], [-11.086, -8.643, 27.049], [-11.086, -6.495, 28.353], [-9.245, -7.577, 25.717], [-12.928, -5.46, 26.995], [-12.942, -3.321, 28.289], [-11.074, -4.421, 25.663], [-14.778, -2.264, 26.953], [-14.778, -0.152, 28.3], [-12.943, -1.196, 25.622], [-5.578, -11.844, 26.989], [-5.57, -9.73, 28.337], [-3.735, -10.77, 25.694], [-7.402, -8.649, 27.018], [-7.385, -6.513, 28.342], [-5.558, -7.591, 25.688], [-9.239, -5.45, 27.019], [-9.255, -3.304, 28.307], [-7.395, -4.4, 25.668], [-11.098, -2.269, 26.958], [-11.112, -0.157, 28.293], [-9.256, -1.203, 25.643], [-7.409, -2.26, 26.972], [-7.42, -0.144, 28.31], [-5.572, -1.182, 25.645], [1.332, -8.133, 22.282], [0.343, -11.616, 22.288], [0.008, 0.001, 22.318], [-1.01, -3.472, 22.302], [-2.014, -6.949, 22.279], [-3.002, -10.437, 22.283], [-4.353, -2.325, 22.308], [-5.367, -5.799, 22.314], [-6.36, -9.282, 22.313], [-7.696, -1.16, 22.308], [-8.721, -4.645, 22.304], [-0.835, -9.283, 21.144], [-5.524, -0.002, 21.154], [-2.176, -1.162, 21.161], [-3.186, -4.638, 21.159], [-4.189, -8.12, 21.154], [-5.191, -11.605, 21.16], [-6.532, -3.48, 21.162], [-7.536, -6.962, 21.158], [2.516, -10.446, 21.157], [-9.882, -2.32, 21.161], [0.165, -5.799, 21.15], [0.84, -9.865, 18.998], [-3.85, -0.582, 19.001], [-0.502, -1.74, 19.003], [-1.509, -5.218, 19.0], [-2.513, -8.701, 18.998], [-3.516, -12.184, 19.002], [-4.858, -4.06, 19.003], [-5.863, -7.541, 19.002], [-6.865, -11.024, 19.003], [-8.206, -2.901, 19.004], [1.842, -6.382, 19.001], [-0.335, -7.541, 19.009], [-1.339, -11.025, 19.01], [2.011, -12.185, 19.014], [-2.68, -2.9, 19.014], [-3.686, -6.38, 19.013], [-4.689, -9.863, 19.014], [-6.029, -1.742, 19.014], [-7.034, -5.221, 19.016], [-8.038, -8.703, 19.014], [-9.378, -0.58, 19.016], [0.669, -4.059, 19.013], [1.34, -8.122, 16.848], [0.335, -11.603, 16.848], [0.0, 0.0, 16.848], [-1.005, -3.481, 16.848], [-2.01, -6.962, 16.848], [-3.014, -10.443, 16.848], [-4.354, -2.321, 16.848], [-5.359, -5.802, 16.848], [-6.364, -9.282, 16.848], [-7.704, -1.16, 16.848], [-8.709, -4.641, 16.848], [-0.837, -9.282, 15.788], [-5.527, 0.0, 15.788], [-2.177, -1.16, 15.788], [-3.182, -4.641, 15.788], [-4.187, -8.122, 15.788], [-5.192, -11.603, 15.788], [-6.532, -3.481, 15.788], [-7.536, -6.962, 15.788], [2.512, -10.443, 15.788], [-9.881, -2.321, 15.788], [0.168, -5.802, 15.788], [1.34, -8.122, 13.552], [0.335, -11.603, 13.552], [0.0, 0.0, 13.552], [-1.005, -3.481, 13.552], [-2.01, -6.962, 13.552], [-3.014, -10.443, 13.552], [-4.354, -2.321, 13.552], [-5.359, -5.802, 13.552], [-6.364, -9.282, 13.552], [-7.704, -1.16, 13.552], [-8.709, -4.641, 13.552], [-0.837, -9.282, 12.492], [-5.527, 0.0, 12.492], [-2.177, -1.16, 12.492], [-3.182, -4.641, 12.492], [-4.187, -8.122, 12.492], [-5.192, -11.603, 12.492], [-6.532, -3.481, 12.492], [-7.536, -6.962, 12.492], [2.512, -10.443, 12.492], [-9.881, -2.321, 12.492], [0.168, -5.802, 12.492], [0.837, -9.862, 10.332], [-3.852, -0.58, 10.332], [-0.502, -1.74, 10.332], [-1.507, -5.221, 10.332], [-2.512, -8.702, 10.332], [-3.517, -12.183, 10.332], [-4.857, -4.061, 10.332], [-5.862, -7.542, 10.332], [-6.866, -11.023, 10.332], [-8.206, -2.901, 10.332], [1.842, -6.382, 10.332], [-0.335, -7.542, 10.332], [-1.34, -11.023, 10.332], [2.01, -12.183, 10.332], [-2.68, -2.901, 10.332], [-3.684, -6.382, 10.332], [-4.689, -9.862, 10.332], [-6.029, -1.74, 10.332], [-7.034, -5.221, 10.332], [-8.039, -8.702, 10.332], [-9.379, -0.58, 10.332], [0.67, -4.061, 10.332], [1.34, -8.122, 8.18], [0.335, -11.603, 8.18], [0.0, 0.0, 8.18], [-1.005, -3.481, 8.18], [-2.01, -6.962, 8.18], [-3.014, -10.443, 8.18], [-4.354, -2.321, 8.18], [-5.359, -5.802, 8.18], [-6.364, -9.282, 8.18], [-7.704, -1.16, 8.18], [-8.709, -4.641, 8.18], [-0.837, -9.282, 7.034], [-5.527, 0.0, 7.034], [-2.177, -1.16, 7.034], [-3.182, -4.641, 7.034], [-4.187, -8.122, 7.034], [-5.192, -11.603, 7.034], [-6.532, -3.481, 7.034], [-7.536, -6.962, 7.034], [2.512, -10.443, 7.034], [-9.881, -2.321, 7.034], [0.168, -5.802, 7.034]]}}], "notes_on_the_results": {"notes": ["in the first cell, the atoms of the sheet's lowest plane lie from 3.01 to 3.58 Å over the contact's top plane, and the barriers are means over places that differ by up to 0.11 eV"]}, "run_times": ["starting structure from the learned potential PET-MAD, 2 runs (108 to 168 atoms): 46 to 74 s each on 16 vCPUs (AMD EPYC).", "r²SCAN+rVV10 relaxation in our DFT code, 2 runs (108 to 168 atoms): 403 to 780 s each on 60 vCPUs (AMD EPYC).", "r²SCAN+rVV10 single point in our DFT code, 2 runs (108 to 168 atoms): 180 to 791 s each on 60 vCPUs (AMD EPYC, Intel Xeon).", "r²SCAN+rVV10 single points on the whole and its two parts in our DFT code, 2 runs (108 to 168 atoms): 261 to 454 s each on 60 vCPUs (AMD EPYC, Intel Xeon)."]}